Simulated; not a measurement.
{"material": "amorphous Si₄₃N₂₉H₂₈ at 2.331 g/cm³", "nominal_atomic_percent": {"H": 28.0, "N": 29.0, "Si": 43.0}, "how_its_cells_were_made": "Learned potentials (NEPs) cooled 6 melts of about 124 atoms (starting temperature 3400 to 4000 K) at 7.5 to 30 K/ps, at the stated density. Of several coolings of each, the amorphous one of lowest energy was annealed by the learned potential PET-MAD. The amorphous ones were 6 from NEP89. VASP, in r²SCAN+rVV10 without spin, then relaxed each glass's atoms at 0 K. Springs hindered gas molecules from forming while it was hot. The density is an input. So fast a quench leaves far more dangling bonds than a real film has, and the composition may really crystallise or unmix.", "cell": "Number 6 of 6. One cell's values scatter about the glass's.", "atoms_in_the_cell": {"H": 35, "N": 37, "Si": 54}, "structure": {"method": "A learned potential's quench, last relaxed in r²SCAN+rVV10 by our DFT code.", "cubic_cell_side_angstrom": 11.382, "positions_angstrom": {"H": [[4.95, 4.25, 0.52], [10.47, 0.5, 6.02], [11.28, 2.84, 4.32], [3.24, 2.02, 7.89], [6.62, 1.29, 5.04], [3.26, 2.51, 10.28], [2.13, 4.13, 8.98], [10.81, 6.46, 4.8], [4.09, 9.91, 11.15], [8.86, 6.61, 10.45], [0.8, 4.12, 2.76], [2.54, 2.79, 2.77], [5.56, 10.06, 9.38], [9.02, 10.21, 7.35], [5.25, 1.9, 0.96], [1.47, 1.46, 9.03], [10.42, 7.07, 2.36], [9.59, 6.14, 8.3], [4.15, 4.43, 2.7], [3.69, 9.83, 8.51], [9.11, 7.56, 4.4], [8.65, 10.55, 5.36], [9.89, 4.37, 11.23], [8.72, 1.44, 4.33], [10.48, 4.7, 2.59], [1.89, 1.11, 11.2], [5.18, 10.87, 1.94], [0.4, 5.94, 1.2], [3.28, 5.02, 10.94], [6.84, 5.92, 3.78], [10.73, 9.44, 6.0], [7.43, 6.4, 8.83], [6.19, 0.6, 10.42], [8.85, 6.21, 5.93], [3.07, 0.15, 9.66]], "N": [[0.95, 3.56, 0.28], [0.51, 2.15, 6.82], [1.22, 9.13, 8.98], [2.01, 8.33, 0.08], [0.21, 1.22, 1.77], [10.57, 10.72, 3.66], [4.64, 4.54, 8.65], [1.63, 10.32, 2.23], [5.0, 3.81, 5.87], [8.47, 11.33, 9.68], [2.64, 6.69, 9.05], [6.7, 5.82, 4.78], [0.09, 10.56, 11.19], [2.66, 8.34, 6.72], [3.03, 5.55, 6.48], [3.86, 8.7, 2.07], [4.52, 7.56, 4.61], [11.12, 4.12, 8.96], [10.44, 1.83, 10.59], [10.49, 4.35, 6.25], [9.86, 8.96, 9.46], [6.95, 8.6, 5.41], [7.8, 3.77, 6.2], [5.55, 6.47, 7.03], [0.57, 6.39, 7.26], [0.03, 6.8, 10.03], [4.09, 1.08, 5.69], [2.77, 2.26, 1.94], [4.9, 2.49, 3.44], [3.11, 10.01, 4.54], [2.44, 3.25, 4.94], [10.94, 0.03, 8.54], [9.27, 2.29, 8.02], [1.96, 11.07, 6.99], [4.33, 11.31, 2.28], [6.48, 1.49, 7.55], [1.47, 0.78, 4.44]], "Si": [[4.56, 7.36, 2.88], [11.01, 5.86, 8.63], [9.01, 4.81, 5.51], [9.69, 1.08, 9.21], [6.2, 3.86, 9.3], [1.0, 2.31, 5.14], [10.13, 10.63, 5.34], [2.3, 5.0, 4.96], [6.43, 3.25, 3.11], [8.41, 2.08, 3.01], [7.16, 8.59, 0.1], [7.65, 2.85, 7.62], [9.3, 9.94, 2.72], [0.62, 0.1, 3.06], [9.16, 4.3, 3.11], [1.25, 4.79, 1.51], [10.7, 3.23, 7.52], [3.16, 5.05, 9.47], [4.07, 2.66, 4.97], [1.48, 2.02, 0.89], [0.19, 5.62, 5.77], [5.79, 1.57, 9.17], [0.91, 0.81, 7.81], [5.79, 0.7, 6.11], [3.52, 1.49, 9.24], [11.24, 10.03, 9.54], [6.85, 7.47, 2.19], [10.63, 0.6, 0.47], [7.4, 10.94, 11.05], [10.94, 3.52, 10.61], [4.56, 5.04, 7.0], [6.12, 4.99, 11.33], [8.57, 0.35, 1.47], [2.69, 0.04, 5.42], [2.24, 6.79, 7.35], [6.51, 4.16, 5.15], [1.51, 7.68, 9.94], [8.59, 9.86, 8.71], [9.92, 7.63, 10.59], [3.16, 5.52, 2.73], [5.4, 7.19, 10.76], [4.33, 1.61, 2.09], [10.34, 8.25, 1.45], [3.83, 8.81, 5.53], [6.13, 7.08, 8.55], [6.41, 9.31, 8.42], [5.97, 7.15, 5.5], [2.39, 9.62, 7.85], [8.0, 8.47, 4.01], [7.36, 5.12, 1.86], [3.72, 8.59, 0.34], [5.9, 9.76, 6.26], [0.89, 9.41, 0.93], [3.23, 10.1, 2.81]]}}, "density": {"method": "It's an input.", "g_per_cm3": 2.33}, "pressure": {"method": "The static pressure at that density, in r²SCAN+rVV10 by our DFT code.", "known_error": "It was within 1.5 GPa of VASP's in 19 films. It depends on the quench, and isn't a prediction of a deposited film's stress.", "gpa": 2.2}, "thermal_conductivity": {"method": "Calculated by the harmonic theory of Allen and Feldman, in r²SCAN+rVV10 without spin, by our plane-wave PAW DFT code. That relaxed the cell's atoms again at its volume, to 0.003 eV/Å, and found its force constants by perturbation theory, at 500 eV and the k-point (¼, ¼, ¼). They were interpolated to 4×4×4 wavevectors, with the long-ranged forces of the Born charges. A mode's diffusivity sums its couplings to the others by the heat flux, and we gave that sum's delta function a Gaussian's standard deviation of 1.5 meV, which is four spacings of the lower half of the modes. The modes have Bose–Einstein statistics, and the structure is frozen at every temperature. Anharmonicity, the long free paths of sound waves, any electrons' heat and a film's interfaces are left out.", "known_error": "It failed its check, and can read far too low. For 17 films of silicon nitride, silicon and carbon at room temperature, it gave a median 0.7 of the measured value, and 0.4 to 1.0 for eight in ten. It told them apart no better than one constant does. Hydrogenated silicon came out at a third of the measured value, and a bulk diamond-like carbon at under a tenth. Three carbon films read 0.8 to 1.5 at room temperature, and 0.4 to 0.9 at 100 K.", "cautions": ["Some of these results are doubtful; see the notes after them."], "at_300_k_w_per_m_k": 0.792, "along_x_y_and_z_at_300_k_w_per_m_k": [0.709, 0.855, 0.811], "by_temperature_w_per_m_k": {"100 K": 0.358, "150 K": 0.524, "200 K": 0.642, "250 K": 0.728, "300 K": 0.792, "400 K": 0.877, "500 K": 0.928, "600 K": 0.96}, "notes_on_the_results": {"cautions": ["In this cell, halving or doubling the Gaussian changes the value at 100 K by 12%."]}}, "dielectric_response": {"method": "Perturbation theory in r²SCAN+rVV10 by our DFT code, on a shifted 2×2×2 mesh, with the ions' part from the harmonic modes at Γ. One soft mode can dominate that part in a cell.", "known_error": "These weren't checked against measurements, and defect levels in a quenched cell's gap can inflate them. In 16 cells the electronic constant was a median 7% above that of a method in VASP, and the static one 11%.", "electronic_dielectric_constant": 5.59, "static_dielectric_constant": 8.63, "mean_born_charges_e": {"H": -0.43, "N": -2.7, "Si": 2.13}}, "run_times": ["r²SCAN+rVV10 relaxation, perturbation theory with a field and Allen–Feldman sums in our DFT code (126 atoms): 701 s on 16 vCPUs (AMD EPYC)."]}